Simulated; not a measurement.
{"step": "CH3CH(CH)NCHCNC(CH2)CH2* + O* → CH3CH(C)NCHCNC(CH2)CH2* + OH*", "face": "Ni(111)", "about": "Part of a network of reactions for the thermal atomic layer deposition of Ni on itself. The slab was cut from the crystal at rev-vdW-DF2's lattice (a = 3.497 Å), and is 6.1 Å thick, with its lowest 50% of atoms held. It's a magnet in rev-vdW-DF2, with up to 0.7 μB on an atom, and the learned potentials that proposed its structures take no spin. In rev-vdW-DF2's tests of this slab with Cl, CO and an adatom, a finer k-mesh than the energies' moved an energy of adsorption by up to 0.01 eV (0.8%), a wider cell (where the site was the same) by 0.007 eV (0.4%), and more held layers by 0.01 eV (0.6%), where the percentages are of those energies' mean size. r²SCAN+rVV10 makes the clean slab a stronger magnet than rev-vdW-DF2 does (0.81 μB an atom against 0.65), and can stand apart on it: counted from CH₄ and H₂, it puts a C atom 0.48 eV higher, against at most 0.13 on the pure metals without spin.", "method": "Plane-wave PAW DFT in our DFT code. rev-vdW-DF2 made the structures and vibrations, from starts that learned potentials proposed, and r²SCAN+rVV10, optB88-vdW and RPBE are single points on those structures. optB88-vdW is close kin to rev-vdW-DF2, so their agreement shows little, and RPBE has no dispersion, so it binds large fragments too weakly. A star marks what is adsorbed. Each fragment is alone in its cell on a clean face, where a film that grows is crowded and rough. Energies are electronic, with no zero-point energy unless they say so. The slab is Ni100, with its lowest 50 atoms held, in a cell of 1.32 nm² by 22.5 Å, with a dipole correction. Its k-mesh is 2×2 shifted for structures and 2×2 shifted for energies, which are extrapolated from a Gaussian smearing of 0.2 eV. Each energy had a search for lower electronic states. rev-vdW-DF2's also tested for a magnet, and the other methods have spin only where it found one. Wavenumbers are with the slab held still, so by the reduced mass the stretch of a bond to one of its atoms is too low, by up to about half where that atom is much the lighter. Reactants and products are each at their lowest found, and apart, from runs that aren't among those timed here. Atoms count as bonded within 1.22 times the sum of their covalent radii plus 0.1 Å, and hollows of different stacking aren't told apart.", "search": "The learned potential PET-MAD began 18 scans and 40 guesses with the bonds half made, and refined the lowest, which it also tried at 24 other places. Another learned potential climbed from 32 copies of the lowest tops. DFT tried 4 of the lowest paths, and a lower one may exist. Moves between sites and conformers are taken to be faster than the step. One calculator jumped between all these structures, which is the likely cause of any warning on its trajectory's energy.", "known_errors": ["Against 15 barriers of small molecules on Ru, Rh, Ir and NiAl, derived from measurements (three are those of functionals that match molecular beams, one of them RPBE), the mean absolute error was 0.41 eV (46% of the mean size) in rev-vdW-DF2, 0.50 (55%) in r²SCAN+rVV10, 0.35 (39%) in optB88-vdW and 0.16 (18%) in RPBE. On average rev-vdW-DF2 put the 7 from the gas 0.56 eV (77%) too low, the 5 splittings on the surface 0.29 eV (31%) too low and the 3 recombinations 0.28 eV (22%) too high. In rev-vdW-DF2, 29 differences between them of over 0.2 eV (0.87 on average) were 58% off, and 86% had the right sign. So rev-vdW-DF2 missed our pass mark (0.2 eV and 25%, with differences under 50% off and 85% right in sign). RPBE met it. Trends between faces are barely tested. No measured case had a halogen, a precursor or a large ligand, or was on Mo or a silicide.", "A random 162 steps were searched again on PET-MAD alone, about three times as hard and from another seed. In rev-vdW-DF2 its top was over 0.1 eV lower (about 14% of a typical barrier) in 24, and that much higher in 11. Only 10 of the lower ones were converged saddles that lead to the products, and those were at most 0.5 eV lower.", "As a test of the program alone, VASP made r²SCAN+rVV10 single points on the same structures for 1099 steps of smaller fragments without spin. Its barriers differed from our DFT code's by a mean 0.004 eV (0.6% of their mean size), and by at most 0.03."], "outcome": "The top is a saddle that was converged on DFT's forces, with a negative curvature along its mode. DFT relaxations from its two sides gave the structures before and after it. Those could stop at 0.05 eV/Å, so either may be a shelf and no true minimum.", "top_above_the_reactants_eV": {"rev-vdW-DF2": 1.33, "r²SCAN+rVV10": 1.45, "optB88-vdW": 1.36, "RPBE": 1.34, "range": "0.12 eV, 9% of their mean size (0.12 eV without RPBE)"}, "reaction_energy_eV": {"rev-vdW-DF2": 0.08, "r²SCAN+rVV10": 0.07, "optB88-vdW": 0.06, "RPBE": 0.02, "range": "0.06 eV, of values near zero (0.02 eV without RPBE)", "signs": "too near zero to tell"}, "rates": {"about": "By transition-state theory, at kT/h over the highest in free energy of the top and the two sides, with no tunnelling, diffusion or count of equivalent paths. Where two fragments meet, a constant is per site, and is to be multiplied by both coverages. The adsorbate's atoms vibrate harmonically on a rigid slab, with imaginary modes and those under 50 cm⁻¹ raised to that, which understates the entropy of what is loosely bound.", "°C": [200, 300, 400], "forward": {"rev-vdW-DF2_zero_point_change_to_the_top_eV": -0.14, "rev-vdW-DF2_prefactor_over_the_top_at_300_°C_per_s": "9.9e+12", "log10_rate_constant_per_s": {"rev-vdW-DF2": [0.2, 2.5, 4.1], "r²SCAN+rVV10": [-1.0, 1.5, 3.3], "optB88-vdW": [0.0, 2.3, 4.0], "RPBE": [0.1, 2.4, 4.1], "range": [1.2, 1.0, 0.8], "range_without_RPBE": [1.2, 1.0, 0.8]}}, "backward": {"rev-vdW-DF2_zero_point_change_to_the_top_eV": -0.15, "rev-vdW-DF2_prefactor_over_the_top_at_300_°C_per_s": "7.2e+12", "log10_rate_constant_per_s": {"rev-vdW-DF2": [1.0, 3.1, 4.6], "r²SCAN+rVV10": [-0.3, 2.0, 3.7], "optB88-vdW": [0.6, 2.7, 4.3], "RPBE": [0.2, 2.5, 4.0], "range": [1.3, 1.1, 0.9], "range_without_RPBE": [1.3, 1.1, 0.9]}}}, "in_rev-vdW-DF2": {"apart": {"CH3CH(CH)NCHCNC(CH2)CH2*": "C to 3 Ni (×2); N to 1 Ni (×2); C to 1 Ni (×4)", "O*": "O to 3 Ni", "CH3CH(C)NCHCNC(CH2)CH2*": "C to 3 Ni (×2); N to 1 Ni (×2); C to 1 Ni (×4)", "OH*": "O to 3 Ni"}, "along_the_path": {"before": {"eV_against_the_top_on_the_structures_mesh": -1.02, "parting_C1–H2_Å": 1.11, "forming_H2–O21_Å": 2.42, "bonded": "C to 2 Ni; N to 1 Ni (×2); C to 1 Ni (×4); C to 3 Ni; O to 3 Ni"}, "top": {"eV_against_the_top_on_the_structures_mesh": 0.0, "parting_C1–H2_Å": 1.46, "forming_H2–O21_Å": 1.32, "bonded": "C to 3 Ni (×2); H to 1 Ni; N to 1 Ni (×2); C to 1 Ni (×4); O to 3 Ni"}, "after": {"eV_against_the_top_on_the_structures_mesh": -0.92, "parting_C1–H2_Å": 2.94, "forming_H2–O21_Å": 0.98, "bonded": "C to 3 Ni (×2); N to 1 Ni (×2); C to 1 Ni (×4); O to 2 Ni"}}, "at_the_top": {"bonds_to_the_slab_Å": {"C1–Ni(s)": [1.86, 1.89, 2.0], "H2–Ni(s)": [1.73], "N9–Ni(s)": [1.91], "C10–Ni(s)": [2.2], "C12–Ni(s)": [1.89, 2.08, 2.29], "N13–Ni(s)": [1.97], "C14–Ni(s)": [2.27], "C15–Ni(s)": [1.99], "C18–Ni(s)": [2.0], "O21–Ni(s)": [1.86, 1.91, 2.1]}, "own_bonds_Å": {"C1–C3": 1.53, "C3–C5": 1.53, "C3–N9": 1.49, "N9–C10": 1.34, "C10–C12": 1.45, "C12–N13": 1.38, "N13–C14": 1.39, "C14–C15": 1.46, "C14–C18": 1.44}, "bader_charge_e": -1.86, "bader_charges_e": {"C1": -0.54, "C3": 0.34, "C5": 0.03, "N9": -1.0, "C10": 0.43, "C12": 0.15, "N13": -1.04, "C14": 0.35, "C15": -0.12, "C18": -0.14, "O21": -0.93}, "work_function_eV": {"clean": 5.34, "with_it": 4.55}, "d_band_centre_of_the_bonded_atoms_when_clean_eV": -1.46, "moment_of_the_cell_μB": {"clean": 64.57, "with_it": 60.38}, "largest_move_of_a_slab_atom_Å": 0.14, "wavenumbers_cm-1": "1651i 81 88 120 158 186 217 232 241 282 320 327 335 352 356 403 419 423 441 458 488 527 550 564 603 621 668 714 814 825 840 874 884 895 926 971 976 1024 1025 1059 1090 1180 1219 1240 1268 1280 1298 1343 1369 1405 1413 1423 1426 1431 2875 2934 2981 2985 3005 3010 3016 3064 3081", "structure_Å": "C1 0.00 0.00 1.27; H2 1.42 0.13 1.61; C3 -0.73 -0.61 2.47; H4 -0.01 -1.20 3.08; C5 -1.42 0.43 3.35; H6 -2.18 0.97 2.77; H7 -0.67 1.16 3.72; H8 -1.90 -0.06 4.21; N9 -1.73 -1.55 1.89; C10 -1.62 -2.86 2.15; H11 -0.94 -3.21 2.94; C12 -2.52 -3.80 1.51; N13 -2.53 -5.11 1.96; C14 -3.70 -5.86 2.02; C15 -3.54 -7.30 2.08; H16 -2.56 -7.64 2.45; H17 -4.38 -7.85 2.51; C18 -5.00 -5.25 2.08; H19 -5.05 -4.20 2.40; H20 -5.80 -5.87 2.50; O21 2.71 0.02 1.35; Ni(s) 0.19 -1.27 -0.08; Ni(s) -1.10 0.92 0.05; Ni(s) 1.31 0.97 0.10; Ni(s) -2.34 -1.18 0.12; Ni(s) -1.07 -3.39 0.08; Ni(s) -3.59 -3.32 0.03; Ni(s) -2.25 -5.55 0.06; Ni(s) -4.86 -5.50 0.10; Ni(s) -3.57 -7.64 0.12; Ni(s) 2.66 -1.33 0.05; Ni(s) 3.86 0.90 0.11"}}, "notes": ["Whatever has over nine atoms other than H is in a wider cell than the rest. Each energy is taken against its own cell's clean slab."], "doubts": ["Some of these results are doubtful; see the notes after them."], "notes_on_the_results": {"doubts": ["CH3CH(CH)NCHCNC(CH2)CH2* changes the cell's moment by -3.9 μB in rev-vdW-DF2, but by -0.5 in r²SCAN+rVV10, so their magnetic states may differ.", "The top changes the cell's moment by -4.2 μB in rev-vdW-DF2, but by -1.2 in r²SCAN+rVV10, so their magnetic states may differ."]}, "run_times": ["a search for a fragment's poses with the learned potential PET-MAD (120 atoms): 973 s on 16 vCPUs (AMD EPYC).", "a search for a step's saddles with the learned potential PET-MAD (121 atoms): 3,271 s on 16 vCPUs (AMD EPYC).", "rev-vdW-DF2 search for a saddle and its ends in our DFT code, with the learned potential PET-MAD choosing the steps, 2 runs (121 atoms): 1,797 to 3,123 s each on 16 vCPUs (AMD EPYC).", "rev-vdW-DF2 relaxation of a slab in our DFT code (100 atoms): 535 s on 16 vCPUs (Intel Xeon).", "rev-vdW-DF2 single point on a slab in our DFT code, with a search for lower electronic states, 3 runs (100 to 121 atoms): 277 to 902 s each on 16 vCPUs (AMD EPYC, Intel Xeon).", "r²SCAN+rVV10 single point on a slab in our DFT code, with a search for lower electronic states, 2 runs (100 to 121 atoms): 543 to 1,896 s each on 16 vCPUs (AMD EPYC, Intel Xeon).", "optB88-vdW single point on a slab in our DFT code, with a search for lower electronic states, 2 runs (100 to 121 atoms): 272 to 361 s each on 16 vCPUs (AMD EPYC).", "RPBE single point on a slab in our DFT code, with a search for lower electronic states, 2 runs (100 to 121 atoms): 229 to 241 s each on 16 vCPUs (AMD EPYC, Intel Xeon).", "searches for saddles and their ends with a learned potential, and not DFT (121 atoms): 23 s on one shared H100.", "rev-vdW-DF2 force constants of an adsorbate by finite differences in our DFT code, 4 runs (121 atoms): 1,498 to 2,115 s each on 16 vCPUs (AMD EPYC, Intel Xeon)."]}